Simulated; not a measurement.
{"formula": "Y3Ga5O12", "space_group": "Ia-3d", "property": "vacancy", "of": {"defect": "Ga vacancy", "site": ["Ga", "24d", 0.375, 0, 0.25], "charge": 0}, "method": {"name": "r²SCAN supercell, relaxed in a fixed cell", "program": "dft", "known_error": "In 25 pure metals the vacancy's energy was 0.3 eV from the measured one on average and up to 1.1 eV off, and five vacancies other than O's in compounds with a gap were 0.2 to 1.1 eV too low; no alloy or metallic compound was checked, and of magnetic compounds only two oxides, whose O vacancies were 0.3 and 0.9 eV too high."}, "notes": ["It is in a supercell of 80 atoms that repeats every 10.6 Å.", "In the compound the chemical potential of Ga is at most its element's, and wherever it is lower, the vacancy costs less by as much.", "Only the neutral defect was calculated, though in a crystal with a gap a charged one may cost less.", "An element's sites are numbered in the order in which the structure lists them.", "The remaining notes are on the crystal's structure and ground state.", "The gap in r²SCAN is typically 20 to 30% too narrow, by our tests."], "structure": {"cell": {"a": 12.282}, "sites": [["Y", "24c", 0.125, 0, 0.25], ["Ga", "16a", 0, 0, 0], ["Ga", "24d", 0.375, 0, 0.25], ["O", "96h", 0.0276, 0.0552, 0.6499]], "relaxed_in": "r²SCAN", "starting_structure": "a measured one from the Crystallography Open Database"}, "values": {"formation_energy_with_its_atom_put_in_its_element_eV": 8.93, "the_same_with_no_atom_moved_eV": 10.01, "element_as": "α-Ga (space group Cmce)", "change_of_net_moment_muB": 1.0}, "ground_state": {"method": "r²SCAN", "program": "dft", "energy_above_hull_meV_per_atom": 0, "magnetic_order": "none"}, "notes_on_the_results": {"notes": ["Of the sites that DFT relaxed, the cheapest is Ga2.", "Relaxing moves the nearest atoms: 4 O by between 0.69 Å inwards and 0.26 Å outwards. The only distance that shortens by 0.4 Å or more, to under 3.6 Å, is O–O, from 2.81 to 1.33 Å.", "The crystal's gap in r²SCAN is 4.27 eV, and the vacancy leaves 10.0 electrons in it, about 0.6 eV above the valence band (from 0.2 to 1.1 eV in this cell), and 1.0 empty states in it, about 2.4 eV above the valence band. Further filled levels lie up to about 0.2 eV above the valence band.", "A learned potential (PET-OMat) gave DFT its first guess. It also pushed the atoms around this vacancy to look for other minima, and the lowest that it reached in that way led DFT to the form that counts. Such a search can miss a still lower one. Two further starting structures for DFT, on one of the sites, had a new bond between two of the vacancy's anions. Those gave no clearly lower form. Also relaxed: Ga2 from its first guess, 0.74 eV higher (its largest move is O's 0.11 Å and its highest filled level lies about 0.4 eV above the valence band). A further site was relaxed only with that potential, which puts Ga1 higher, though it can misrank them."]}, "run_times": {"this_property": ["The learned potential PET-OMat, relaxations of a supercell with a vacancy (79 atoms, 2 defect positions): 55 s on 16 vCPUs (Intel Xeon).", "r²SCAN relaxation in a fixed cell, 9 runs (2×2×2 k-mesh): from 21 s (79 atoms, 6 steps) to 80 s (79 atoms, spin-polarised, 6 steps) on 16 vCPUs (AMD EPYC), summing to 7.3 min.", "r²SCAN single point, 12 runs: from 10 s (80 atoms, 3×3×3 k-mesh) to 77 s (79 atoms, 3×3×3 k-mesh, spin-polarised) on 16 vCPUs (AMD EPYC), summing to 7.7 min.", "r²SCAN single point (80 atoms, 2×2×2 k-mesh): 72 s on 4 vCPUs (AMD EPYC 7R13).", "Together these used 4.3 vCPU-hours.", "Its runs, timed or not, include those on the perfect crystal, but not any shared ones behind its element's energy."]}}